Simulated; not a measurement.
{"formula": "K3MnSc2S6", "space_group": "C2/m", "property": "band gap", "method": {"name": "HSE06, without phonons or spin–orbit coupling", "program": "dft", "known_error": "In our tests on 44 magnetic insulators of 3d metals, HSE06 missed the measured gap, mostly an edge of absorption, by 0.7 eV on average, and was usually too wide."}, "notes": ["Whether the gap is direct is judged in the zone of the magnetic cell, which is twice as large as the crystal's primitive cell and folds its bands.", "The remaining notes are on the crystal's structure and ground state.", "r²SCAN can choose the wrong magnetic order, or give one to a crystal that really has none."], "caution": "The crystal's structure or ground state is in some doubt; see the notes after the results.", "values": {"band_gap_eV": 1.41, "gap_type": "indirect, but nearly direct", "least_direct_gap_eV": 1.43}, "structure": {"cell": {"a": 6.693, "b": 11.152, "c": 7.604, "beta": 107.93}, "sites": [["K", "2a", 0, 0, 0], ["K", "4g", 0, 0.3292, 0], ["Mn", "2d", 0, 0.5, 0.5], ["Sc", "4h", 0, 0.1628, 0.5], ["S", "4i", 0.2258, 0, 0.7029], ["S", "8j", 0.2176, 0.3414, 0.6837]], "relaxed_in": "r²SCAN", "starting_structure": "a calculated one from the Alexandria database"}, "ground_state": {"method": "r²SCAN", "program": "dft", "energy_above_hull_meV_per_atom": 40, "band_gap_eV": 0.7, "magnetic_order": "antiferromagnetic", "kind_of_order_is_decided_in_this_method": false}, "notes_on_the_results": {"notes": ["The remaining notes are on the crystal's structure and ground state.", "The magnetic order is undecided, since the lowest states are too close to rank with confidence.", "The gap depends on the order: in r²SCAN and on the same k-points, another state, with a net moment of 4.0 μB per formula unit, has a gap that is 0.09 eV narrower."]}, "run_times": {"this_property": ["HSE06 single point with band energies (24 atoms, 18 k-points, bands at 8 k-points, spin-polarised): 79 s on 32 vCPUs (Intel Xeon)."]}}